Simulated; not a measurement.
{"property": "hyperfine couplings of a paramagnetic defect, as ESR and ENDOR would see them", "host": "monoclinic HfO₂", "formula": "HfO2", "defect": "La on a site of Hf next to Ta on a site of Hf", "symbol": "La_Hf–Ta_Hf", "charge": 1, "spin_S": "1/2", "method": "Every coupling is calculated by DFT, and not measured, in the plane-wave PAW program VASP 6.6.1 (a patched build), with the tensors as in Szász, Hornos, Marsman and Gali (Phys. Rev. B 88, 075202). Each is under its method's name: the screened hybrid HSE06; DD-PBE0, an unscreened hybrid with a share of 1/ε∞ = 0.22 of exact exchange (with ε∞ from r²SCAN in our DFT code); the meta-GGA r²SCAN; or the GGA PBEsol. With less exact exchange a trapped carrier tends to spread further. The cell has 144 sites, on r²SCAN's lattice from our DFT code, with the Γ point alone, a cutoff of 400 eV and the PAW files Hf_sv, La_GW, O and Ta_sv_GW. The starting structure and the spin came from an earlier search over sites, shapes and spins, in r²SCAN and HSE06 in our DFT code. HSE06 relaxed it at that spin, aiming at forces under 0.05 eV/Å. Each method was then made self-consistent at that one structure and spin, from HSE06's orbitals. The contact term includes VASP's perturbative term for the core's polarisation at O, which VASP finds with a GGA's potential in every method. It leaves out the frozen core's polarisation at Hf, La and Ta. No quadrupole coupling is given for La, Ta and Hf, as the field gradient there depends too much on the PAW file or on spin–orbit coupling. The calculation is scalar-relativistic, with no spin–orbit coupling, and so has no g shift and no orbital term. It has no vibrations either. Nuclear spins, moments and abundances are from EasySpin's table, after Stone (IAEA INDC(NDS)-0658 and 0650).", "lab_check": "For nuclei other than transition-metal guests' own, the method passed its check against 73 measured couplings of 45 centres: HSE06's median error in a coupling's size was 7%, with 65 within 30%. DD-PBE0's was 7%, r²SCAN's 10% and PBEsol's 19%. HSE06's median error in 16 measured quadrupole couplings' sizes was 8%, and 58 of 71 centres had the point group of their source's model. Signs weren't checked, and many of the measured values were read from abstracts or from others' tables. Another 8 measured centres have no finished calculation.", "known_error": "In tests in HSE06 on a few centres, the largest coupling of the atom with the most spin changed by up to 7% in a cell twice as large (5 centres, in SiC, AlN, Si₃N₄ and HfO₂), by up to 3% with a higher cutoff and finer grids (9 centres), and by under 1% when relaxed further (10). In the first two of those tests, weaker couplings changed by up to 11% and 6%. All of those were at the Γ point. For five more centres in smaller cells of InGaZnO₄, In₂O₃ and ZnO, three of them at a mean-value point, the higher cutoff and finer grids changed none by over 4%. In narrower gaps the spin reaches further, and the errors are larger: for Se⁺ in Si, in PBEsol, 512 sites on a mesh changed the nearest Si's coupling by about 20%, and a weaker one by over a factor of two. Each PAW file was tested on a few small radicals or free ions, against all-electron X2C in PySCF in the same functional, with the coupling's operator by our own code. Each isotope below has VASP's error in a for the worst test with s-like spin, and for the worst with pure p or d spin, whose a comes from polarisation alone, where there was such a test. Those errors are percentages of the all-electron HSE06 value, and a positive one lies on the side away from zero. With p or d spin, much of r²SCAN's and PBEsol's difference from HSE06 in a is this error in the core's treatment, so b and the atoms' spins compare the functionals more fairly. The field gradients weren't tested in that way. Quadrupole couplings of B, Zn, Ga, Ge and In may be somewhat off. Searching 61 defects again, with three times the random moves, found a lower state at 7 of their 183 stable charges (4%).", "definitions": "Couplings are for H = S·A·I, with the state's whole spin S, and include the sign of the isotope's magnetic moment. The isotropic part a is the contact term. The axial part b is half of the dipolar principal value of largest size, so an axial tensor has a + 2b along its axis and a − b across it. At g = 2, 28.0 MHz splits a line by 1 mT. Vzz is the electric field gradient's principal value of largest size, and η is |Vxx − Vyy|/|Vzz|. In the methods other than HSE06, b and Vzz are from the principal values whose axes lie nearest to HSE06's. An atom's spin is the net spin, in electrons, of all the space that is nearer to it than to any other atom, so a vacancy's is shared among its neighbours. The parts by angular momentum are those within its PAW sphere, which misses much of a diffuse orbital and can take in some of a neighbour's. Places are in Å from the defect's middle. They and the axes are in the Cartesian frame of the primitive cell below. A small v is a vacancy.", "notes": ["No a is given in r²SCAN for Ta. In the other methods it may be well off too, through the PAW file. "], "structure_in_HSE06": {"in_words": "One Ta lies on a 7-fold site of Hf, with 7 O at 1.89 to 2.23 Å. One La lies on a 7-fold site of Hf, with 7 O at 2.29 to 2.42 Å. Those two atoms are 3.97 Å apart.", "atoms_as_element_x_y_z_spin": ["Ta 1.40 1.39 -0.20 0.00", "La -1.40 -1.39 0.20 0.02", "O -0.19 0.42 -0.50 0.00", "O 0.27 2.82 0.48 0.00", "O 2.92 2.43 -1.13 0.00", "O 2.02 -0.02 1.18 0.00", "O 0.71 1.99 -2.08 0.00", "O 2.50 2.39 1.42 0.00", "O 2.43 -0.19 -1.39 0.00", "O -2.30 -2.89 -1.31 0.00", "O 0.70 -2.37 0.64 0.47", "O -0.70 -0.61 2.31 0.01", "O -2.71 -2.95 1.50 0.00", "O -3.14 -0.11 1.30 0.01", "O -2.65 -0.17 -1.48 0.01", "O 2.56 -2.74 1.50 0.47"]}, "spin_on_all_atoms_by_element": {"HSE06": {"Hf": -0.03, "La": 0.02, "O": 1.01, "Ta": 0.0}, "DD-PBE0": {"Hf": -0.03, "La": 0.02, "O": 1.0, "Ta": 0.0}, "r²SCAN": {"Hf": -0.03, "La": 0.03, "O": 1.0, "Ta": 0.0}, "PBEsol": {"Hf": -0.02, "La": 0.03, "O": 0.99, "Ta": 0.0}}, "isotopes": {"¹³⁹La": {"I": "7/2", "γ/2π_MHz/T": 6.061, "Q_barn": 0.2, "natural_abundance_percent": 99.91, "tests_on_radicals": {"with pure d spin": "none", "with s-like spin": {"all_electron_a_in_HSE06_MHz": 2920, "VASP's_error_percent": {"HSE06": -8, "r²SCAN": -11, "PBEsol": -17}}, "VASP's_error_in_b_in_HSE06_percent": -2}}, "¹⁸¹Ta": {"I": "7/2", "γ/2π_MHz/T": 5.163, "Q_barn": 3.17, "natural_abundance_percent": 99.988, "tests_on_radicals": {"with pure d spin": {"all_electron_a_in_HSE06_MHz": -978, "VASP's_error_percent": {"HSE06": 28, "r²SCAN": 41, "PBEsol": 19}}}}, "¹⁷O": {"I": "5/2", "γ/2π_MHz/T": -5.774, "Q_barn": -0.0256, "natural_abundance_percent": 0.038, "tests_on_radicals": {"with s-like spin": {"all_electron_a_in_HSE06_MHz": -275, "VASP's_error_percent": {"HSE06": 3, "r²SCAN": 15, "PBEsol": 6}}, "with pure p spin": {"all_electron_a_in_HSE06_MHz": -58.8, "VASP's_error_percent": {"HSE06": 5, "r²SCAN": 69, "PBEsol": 19}}, "VASP's_error_in_b_in_HSE06_percent": 2}}, "¹⁷⁷Hf": {"I": "7/2", "γ/2π_MHz/T": 1.728, "Q_barn": 3.37, "natural_abundance_percent": 18.6, "tests_on_radicals": {"with pure d spin": "none", "with s-like spin": {"all_electron_a_in_HSE06_MHz": 511, "VASP's_error_percent": {"HSE06": 10, "r²SCAN": 10, "PBEsol": 12}}, "VASP's_error_in_b_in_HSE06_percent": -7}}}, "about_the_shells": "No symmetry was imposed on the runs. The approximate point group has those of the crystal's operations that keep the nearby atoms within 0.07 Å (0.2 Å in a flexible network, if its bonds match), and the main spins and their couplings within 15%, in HSE06 or on a mesh if one was run. Spins and tensors are averaged over it, since the supercell and its k-point often have less symmetry than the defect. Where they split like nuclei by more than that, the group found is too low. A shell is the nuclei of one element that lie about as far from the defect's middle and whose principal values match within about 5% of the largest, by symmetry or by chance. Its values are their mean, and its place, neighbours and axis are those of one of them. Only the defect's own atoms, those with the most spin and the most strongly coupled are given, and none that lies nearly as close to the defect's image in the next cell. The values are for one frozen structure, whose spin can be gathered on fewer atoms than ESR finds. A real centre that hops or tunnels between like distortions shows their average, and one on another of the host's sites may differ.", "approximate_point_group": "C1", "shells": [{"nucleus": "¹³⁹La", "count": 1, "role": "the defect's own", "place_Å": "-1.40 -1.39 0.20", "from_the_nearest_atom_with_the_most_spin_Å": 2.35, "neighbours": "7 O at 2.29 to 2.42 Å", "spin_on_each_atom": {"HSE06": 0.023, "DD-PBE0": 0.024, "r²SCAN": 0.025, "PBEsol": 0.028}, "spin_in_its_sphere_in_HSE06": {"s": 0.003, "p": 0.015, "d": 0.003, "f": 0.003}, "isotropic_a_MHz": {"HSE06": 123, "DD-PBE0": 121, "r²SCAN": 137, "PBEsol": 94.1}, "axial_b_MHz": {"HSE06": 39.2, "DD-PBE0": 39.7, "r²SCAN": 43.3, "PBEsol": 46.7}, "principal_values_in_HSE06_MHz": [201, 83.8, 83.1], "axis_of_b_in_HSE06": "0.86 -0.48 0.20"}, {"nucleus": "¹⁸¹Ta", "count": 1, "role": "the defect's own", "place_Å": "1.40 1.39 -0.20", "from_the_nearest_atom_with_the_most_spin_Å": 3.91, "neighbours": "7 O at 1.89 to 2.23 Å", "spin_on_each_atom": {"HSE06": 0.0, "DD-PBE0": 0.0, "r²SCAN": 0.0, "PBEsol": 0.0}, "isotropic_a_MHz": {"HSE06": -0.56, "DD-PBE0": -0.96, "PBEsol": -1.02}, "axial_b_MHz": {"HSE06": 0.1, "DD-PBE0": 0.09, "r²SCAN": 0.09, "PBEsol": 0.06}, "principal_values_in_HSE06_MHz": [-0.72, -0.59, -0.37], "axis_of_b_in_HSE06": "0.11 0.96 -0.25"}, {"nucleus": "¹⁷O", "count": 1, "place_Å": "2.56 -2.74 1.50", "from_the_nearest_atom_with_the_most_spin_Å": 2.09, "neighbours": "1 O at 2.09 Å and 4 Hf at 2.21 to 2.49 Å", "spin_on_each_atom": {"HSE06": 0.469, "DD-PBE0": 0.465, "r²SCAN": 0.441, "PBEsol": 0.406}, "spin_in_its_sphere_in_HSE06": {"s": 0.012, "p": 0.402}, "isotropic_a_MHz": {"HSE06": -75.0, "DD-PBE0": -71.7, "r²SCAN": -94.4, "PBEsol": -52.5}, "core's_part_of_a_in_HSE06_MHz": 65.6, "axial_b_MHz": {"HSE06": -76.4, "DD-PBE0": -75.8, "r²SCAN": -72.0, "PBEsol": -63.9}, "principal_values_in_HSE06_MHz": [-228, 1.92, 0.88], "axis_of_b_in_HSE06": "0.89 -0.02 0.46", "quadrupole_coupling_eQVzz/h_MHz": {"HSE06": -7.25, "DD-PBE0": -7.17, "r²SCAN": -6.59, "PBEsol": -5.71}, "η_in_HSE06": 0.04}, {"nucleus": "¹⁷O", "count": 1, "role": "the one with the most spin in HSE06", "place_Å": "0.70 -2.37 0.64", "neighbours": "2 Hf at 2.04 to 2.09 Å, 1 O at 2.09 Å and 1 La at 2.35 Å", "spin_on_each_atom": {"HSE06": 0.473, "DD-PBE0": 0.469, "r²SCAN": 0.449, "PBEsol": 0.41}, "spin_in_its_sphere_in_HSE06": {"s": 0.01, "p": 0.413}, "isotropic_a_MHz": {"HSE06": -57.7, "DD-PBE0": -54.4, "r²SCAN": -77.7, "PBEsol": -36.9}, "core's_part_of_a_in_HSE06_MHz": 67.7, "axial_b_MHz": {"HSE06": -78.7, "DD-PBE0": -78.1, "r²SCAN": -75.0, "PBEsol": -66.0}, "principal_values_in_HSE06_MHz": [-215, 21.7, 20.3], "axis_of_b_in_HSE06": "0.91 -0.17 0.37", "quadrupole_coupling_eQVzz/h_MHz": {"HSE06": -7.81, "DD-PBE0": -7.71, "r²SCAN": -7.09, "PBEsol": -6.14}, "η_in_HSE06": 0.34}, {"nucleus": "¹⁷⁷Hf", "count": 1, "place_Å": "0.96 -1.67 2.59", "from_the_nearest_atom_with_the_most_spin_Å": 2.09, "neighbours": "7 O at 2.00 to 2.42 Å", "spin_on_each_atom": {"HSE06": -0.014, "DD-PBE0": -0.013, "r²SCAN": -0.012, "PBEsol": -0.009}, "spin_in_its_sphere_in_HSE06": {"s": -0.001, "d": -0.014}, "isotropic_a_MHz": {"HSE06": -24.9, "DD-PBE0": -23.9, "r²SCAN": -21.0, "PBEsol": -16.0}, "axial_b_MHz": {"HSE06": -1.03, "DD-PBE0": -1.01, "r²SCAN": -1.0, "PBEsol": -0.95}, "principal_values_in_HSE06_MHz": [-26.9, -24.8, -22.8]}, {"nucleus": "¹⁷⁷Hf", "count": 1, "place_Å": "1.43 -4.01 -0.32", "from_the_nearest_atom_with_the_most_spin_Å": 2.04, "neighbours": "7 O at 2.02 to 2.49 Å", "spin_on_each_atom": {"HSE06": -0.014, "DD-PBE0": -0.013, "r²SCAN": -0.012, "PBEsol": -0.009}, "spin_in_its_sphere_in_HSE06": {"s": -0.001, "p": -0.001, "d": -0.013}, "isotropic_a_MHz": {"HSE06": -22.0, "DD-PBE0": -21.1, "r²SCAN": -18.5, "PBEsol": -14.2}, "axial_b_MHz": {"HSE06": -0.96, "DD-PBE0": -0.93, "r²SCAN": -0.81, "PBEsol": -0.67}, "principal_values_in_HSE06_MHz": [-23.9, -21.5, -20.6], "axis_of_b_in_HSE06": "0.33 0.51 0.79"}, {"nucleus": "¹⁷⁷Hf", "count": 1, "place_Å": "3.58 -1.24 0.21", "from_the_nearest_atom_with_the_most_spin_Å": 3.12, "neighbours": "7 O at 2.02 to 2.23 Å", "spin_on_each_atom": {"HSE06": -0.004, "DD-PBE0": -0.004, "r²SCAN": -0.004, "PBEsol": -0.003}, "spin_in_its_sphere_in_HSE06": {"d": -0.004}, "isotropic_a_MHz": {"HSE06": -7.72, "DD-PBE0": -7.49, "r²SCAN": -8.05, "PBEsol": -7.11}, "axial_b_MHz": {"HSE06": -0.36, "DD-PBE0": -0.35, "r²SCAN": -0.38, "PBEsol": -0.28}, "principal_values_in_HSE06_MHz": [-8.44, -7.43, -7.29], "axis_of_b_in_HSE06": "0.56 0.66 -0.50"}, {"nucleus": "¹⁷⁷Hf", "count": 1, "place_Å": "3.18 -4.34 2.89", "from_the_nearest_atom_with_the_most_spin_Å": 3.89, "neighbours": "7 O at 2.03 to 2.28 Å", "spin_on_each_atom": {"HSE06": 0.004, "DD-PBE0": 0.004, "r²SCAN": 0.004, "PBEsol": 0.005}, "spin_in_its_sphere_in_HSE06": {"p": 0.001, "d": 0.002}, "isotropic_a_MHz": {"HSE06": 2.64, "DD-PBE0": 2.66, "r²SCAN": 0.39, "PBEsol": -0.01}, "axial_b_MHz": {"HSE06": 2.87, "DD-PBE0": 2.91, "r²SCAN": 2.88, "PBEsol": 3.08}, "principal_values_in_HSE06_MHz": [8.38, -0.28, -0.18], "axis_of_b_in_HSE06": "0.08 -0.67 0.74"}], "agreement_between_methods": {"about": "Each is against HSE06. The overlap is 1 − Σ|s − s′|/Σ(|s| + |s′|) over all atoms, and is 1 where their spins are the same. The counts and the mean are over the shells above that have a principal value of 5 MHz or more in HSE06, and the mean is of the changes' sizes, in the principal value whose axis lies nearest to that of HSE06's largest. DD-PBE0 has nearly HSE06's share of exact exchange in this host, so their agreement is little test.", "DD-PBE0": {"overlap_of_the_atoms'_spins": 0.99, "shells_with_the_same_sign_of_a": "7 of 7", "same_strongest_shell": true, "mean_change_in_the_largest_principal_value_percent": 2}, "r²SCAN": {"overlap_of_the_atoms'_spins": 0.95, "shells_with_the_same_sign_of_a": "7 of 7", "same_strongest_shell": true, "mean_change_in_the_largest_principal_value_percent": 12}, "PBEsol": {"overlap_of_the_atoms'_spins": 0.88, "shells_with_the_same_sign_of_a": "6 of 7", "same_strongest_shell": false, "mean_change_in_the_largest_principal_value_percent": 22}}, "host_crystal": {"space_group": "P2_1/c", "primitive_cell_Å": ["5.1136 0.0000 -0.0068", "0.0000 5.1816 0.0000", "-0.8647 0.0000 5.2237"], "supercell_matrix": [[-1, 2, -1], [1, 2, 1], [2, -1, -1]], "nearest_image_Å": 12.4}, "run_times": ["a rough start in PBEsol or PBEsol+U, an HSE06 relaxation, and the couplings in HSE06 and then in the three other methods, in VASP (144 atoms): 12,044 s on 16 vCPUs (AMD EPYC)."]}